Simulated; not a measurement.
{"formula": "La2MoO5", "space_group": "I4/m", "property": "electronic permittivity and Born charges", "method": {"name": "HSE06 perturbation theory, with the ions held, on the structure from r²SCAN+U (U = 2.7 eV on Mo), in its magnetic order and averaged over that order's domains", "program": "dft", "known_error": "In our tests of HSE06 on 15 magnetic insulators, beside four in which it gave no value or didn't finish, the electronic permittivity was typically 6% from the measured one, and no crystal's mean error was much over 10%, except in two compounds of Eu, whose values were 20 and 51% too high, but no tested crystal had a moment on a 4d or 5d metal."}, "notes": ["The indices and the reflectance, at normal incidence, hold well below the gap and above the vibrations, and the polarisability is by Clausius and Mossotti's relation. A single permittivity is a mean over directions, and the single index and the reflectance follow from the mean electronic permittivity. The principal indices are listed lowest first, and the birefringence is their spread.", "Tensors have x along a and y in the plane of a and b, and a Born tensor is that of the atom at its site's listed position, with a row for each direction of the field. An element's sites are numbered in the structure's order.", "The remaining notes are on the crystal's structure and ground state.", "The gap in r²SCAN+U may be too narrow, but a U on Mo or W can also open a gap in a crystal that is really a metal.", "r²SCAN+U can choose the wrong magnetic order, or give one to a crystal that really has none.", "A U can give moments to a compound with one d electron that really has none, as it does the metal SrVO₃, and VO₂, whose ions really pair."], "caution": "Some of these results are doubtful; see the notes after them.", "values": {"electronic_permittivity": 5.02, "refractive_index": 2.24, "principal_refractive_indices": [2.137, 2.137, 2.437], "birefringence": 0.3, "reflectance_below_the_gap": 0.147, "electronic_polarisability_Å3_per_formula_unit": 16.7, "electronic_permittivity_tensor": [[4.57, 0, 0], [0, 4.57, 0], [0, 0, 5.94]], "born_charges_e": [{"site": "La", "mean": 4.37, "tensor": [[3.82, 0.47, 0], [0.48, 4.86, 0], [0, 0, 4.44]]}, {"site": "Mo", "mean": 4.03, "tensor": [[5.34, 0.06, 0], [-0.06, 5.34, 0], [0, 0, 1.41]]}, {"site": "O1", "mean": -2.82, "tensor": [[-2.72, 0.09, 0], [-0.09, -2.72, 0], [0, 0, -3.02]]}, {"site": "O2", "mean": -2.49, "tensor": [[-2.27, 0.71, 0.1], [0.77, -3.39, -0.23], [0.87, -1.52, -1.82]]}]}, "structure": {"cell": {"a": 8.944, "c": 6.094}, "sites": [["La", "8h", 0.109, 0.321, 0], ["Mo", "4e", 0, 0, 0.2985], ["O", "4d", 0, 0.5, 0.25], ["O", "16i", 0.0936, 0.8122, 0.2342]], "relaxed_in": "r²SCAN+U (U = 2.7 eV on Mo)", "starting_structure": "a calculated one from the Open Quantum Materials Database"}, "ground_state": {"method": "r²SCAN+U", "program": "dft", "energy_above_hull_meV_per_atom": 97, "magnetic_order": "antiferromagnetic"}, "notes_on_the_results": {"notes": ["Where the gap without exact exchange is narrow or closed, as it is here, HSE06's electronic permittivity can be far off.", "The structure's stability wasn't tested in HSE06. In r²SCAN+U a vibration at Γ is imaginary, at 222i cm⁻¹.", "The remaining notes are on the crystal's structure and ground state.", "A U works against bonds between atoms of Mo or W, and favours moments in their place: in our tests with r²SCAN, it removed the pairs of MoO₂'s measured structure, and took the real La₂Mo₂O₇ from 9 to 67 meV per atom above the hull. This crystal has such bonds, so its energy above the hull is probably too high. Here such atoms have moments and lie near enough to bond, so those moments, the structure and any gap may be false."]}, "run_times": {"this_property": ["HSE06 single point (32 atoms, 18 k-points, spin-polarised): 87 s on 16 vCPUs (AMD EPYC).", "HSE06 DFPT permittivity and Born charges with their ground state (32 atoms, 18 k-points, further k-points of its own for the field's response, spin-polarised): 50 min on 32 vCPUs (Intel Xeon).", "Together these used 27 vCPU-hours."]}}